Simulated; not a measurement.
{"series": "Exchange of hydroxide, oxide or water for C₂H₂O₄, to give M(IV) with 1 × oxalate, at a net charge of −1", "what_changes": "the element M", "about": "These values are gathered from the members' own records, and the series may have further members that aren't given here. A pair of members is compared in the methods that have both. The methods disagree on it if two put it in opposite orders, each by more than any stated margin, and it's otherwise too close to tell if one is within that margin. Signs are counted likewise. A percentage is null where the mean size is within the margin. Agreement between methods doesn't show that they're right.", "quantities": [{"quantity": "log₁₀ K of exchange, with 12 outer waters", "methods_and_checks": ["Single points in def2-TZVPD and SMD water, with any CCSD(T) in a local approximation (DLPNO) and near its basis limit, on B3LYP-D4's structures and vibrations of the lowest forms that a learned potential proposed, at 25 °C. Any CCSD(T) has ωB97M-V's outer waters. All methods share their arrangements, which scatter by about 6 kJ/mol a solute, so small differences between members may be chance. We found too few measured constants of this sort to check it. As a rough guide, this is the check of our binding constants. Against 553 binding constants that were measured, or follow from measured constants, ωB97M-V's values with 12 outer waters were 2.5 powers of ten off on average (50% of their mean size), with a mean error of +1.8."], "members": [{"member": "Si", "note": "[SiO(OH)₃]⁻ + C₂H₂O₄ ⇌ [Si(C₂O₄)(OH)₃]⁻ + H₂O.", "ωB97M-V": 5.0, "PBE0-D3(BJ)": 2.6, "r²SCAN-D4": 1.9, "CCSD(T)": 5.2}, {"member": "Ge", "note": "[Ge(OH)₅]⁻ + C₂H₂O₄ ⇌ [Ge(C₂O₄)(OH)₃(H₂O)]⁻ + H₂O.", "ωB97M-V": 11.4, "PBE0-D3(BJ)": 11.1, "r²SCAN-D4": 10.6, "CCSD(T)": 10.0}], "agreement": {"margin": 0.5, "all methods": {"on_each_member's_sign": {"agree": 2, "disagree": 0}, "on_each_pair's_order": {"agree": 1, "disagree": 0}}, "PBE0-D3(BJ) against ωB97M-V": {"on_each_member's_sign": {"agree": 2, "disagree": 0}, "on_each_pair's_order": {"agree": 1, "disagree": 0}, "mean_difference": -1.35, "mean_absolute_difference_as_percent_of_the_mean_size": 16.5, "mean_absolute_difference_in_changes_between_members_as_percent_of_their_mean_size": 32.8}, "r²SCAN-D4 against ωB97M-V": {"on_each_member's_sign": {"agree": 2, "disagree": 0}, "on_each_pair's_order": {"agree": 1, "disagree": 0}, "mean_difference": -1.95, "mean_absolute_difference_as_percent_of_the_mean_size": 23.8, "mean_absolute_difference_in_changes_between_members_as_percent_of_their_mean_size": 35.9}, "CCSD(T) against ωB97M-V": {"on_each_member's_sign": {"agree": 2, "disagree": 0}, "on_each_pair's_order": {"agree": 1, "disagree": 0}, "mean_difference": -0.6, "mean_absolute_difference_as_percent_of_the_mean_size": 9.8, "mean_absolute_difference_in_changes_between_members_as_percent_of_their_mean_size": 25.0}}}, {"quantity": "log₁₀ K of exchange, with no outer waters", "methods_and_checks": ["Single points in def2-TZVPD and SMD water, with any CCSD(T) in a local approximation (DLPNO) and near its basis limit, on B3LYP-D4's structures and vibrations of the lowest forms that a learned potential proposed, at 25 °C. Each species' form was chosen by ωB97M-V, allowing for outer waters, and so needn't be its lowest without them, or in another method. We found too few measured constants of this sort to check it. As a rough guide, this is the check of our binding constants. Against 553 binding constants that were measured, or follow from measured constants, ωB97M-V's values with no outer waters were 9.3 powers of ten off on average (185% of their mean size), with a mean error of +9.3."], "members": [{"member": "Si", "note": "[SiO(OH)₃]⁻ + C₂H₂O₄ ⇌ [Si(C₂O₄)(OH)₃]⁻ + H₂O.", "ωB97M-V": 12.3, "PBE0-D3(BJ)": 12.4, "r²SCAN-D4": 12.2, "LC-ωPBE-D3(BJ)": 12.9, "CCSD(T)": 12.5}, {"member": "Ge", "note": "[Ge(OH)₅]⁻ + C₂H₂O₄ ⇌ [Ge(C₂O₄)(OH)₃(H₂O)]⁻ + H₂O.", "ωB97M-V": 12.6, "PBE0-D3(BJ)": 12.0, "r²SCAN-D4": 12.5, "LC-ωPBE-D3(BJ)": 12.4, "CCSD(T)": 11.3}], "agreement": {"margin": 0.5, "all methods": {"on_each_member's_sign": {"agree": 2, "disagree": 0}, "on_each_pair's_order": {"agree": 0, "disagree": 0, "too_close_to_tell": 1}}, "PBE0-D3(BJ) against ωB97M-V": {"on_each_member's_sign": {"agree": 2, "disagree": 0}, "on_each_pair's_order": {"agree": 0, "disagree": 0, "too_close_to_tell": 1}, "mean_difference": -0.25, "mean_absolute_difference_as_percent_of_the_mean_size": 2.8, "mean_absolute_difference_in_changes_between_members_as_percent_of_their_mean_size": null}, "r²SCAN-D4 against ωB97M-V": {"on_each_member's_sign": {"agree": 2, "disagree": 0}, "on_each_pair's_order": {"agree": 0, "disagree": 0, "too_close_to_tell": 1}, "mean_difference": -0.1, "mean_absolute_difference_as_percent_of_the_mean_size": 0.8, "mean_absolute_difference_in_changes_between_members_as_percent_of_their_mean_size": null}, "LC-ωPBE-D3(BJ) against ωB97M-V": {"on_each_member's_sign": {"agree": 2, "disagree": 0}, "on_each_pair's_order": {"agree": 0, "disagree": 0, "too_close_to_tell": 1}, "mean_difference": 0.2, "mean_absolute_difference_as_percent_of_the_mean_size": 3.2, "mean_absolute_difference_in_changes_between_members_as_percent_of_their_mean_size": null}, "CCSD(T) against ωB97M-V": {"on_each_member's_sign": {"agree": 2, "disagree": 0}, "on_each_pair's_order": {"agree": 0, "disagree": 0, "too_close_to_tell": 1}, "mean_difference": -0.55, "mean_absolute_difference_as_percent_of_the_mean_size": 6.0, "mean_absolute_difference_in_changes_between_members_as_percent_of_their_mean_size": null}}}, {"quantity": "the product's shortest bond from the centre to that ligand, in Å", "methods_and_checks": ["B3LYP-D4 in C-PCM water, with no outer waters. Each species' form was chosen by ωB97M-V, allowing for outer waters, and so needn't be its lowest without them, or in another method."], "members": [{"member": "Si", "note": "In [Si(C₂O₄)(OH)₃]⁻.", "B3LYP-D4": 1.761}, {"member": "Ge", "note": "In [Ge(C₂O₄)(OH)₃(H₂O)]⁻.", "B3LYP-D4": 1.96}]}]}